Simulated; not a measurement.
{"formula": "Na2Cd2O3", "space_group": "P2_1/c", "property": "spin–orbit splittings at the band edges", "method": {"name": "r²SCAN with spin–orbit coupling", "program": "dft", "known_error": "In our tests on 11 semiconductors with no atom heavier than tellurium, r²SCAN's split-off energies were typically 5% under the measured ones (in Carrier and Wei, arXiv:cond-mat/0403409), while its gaps are usually too narrow, and its spin splittings have had only one test against measurement (Sakano et al., arXiv:1205.3005)."}, "notes": ["The bands, and so the gap, were made self-consistent with spin–orbit coupling, with no atom moved.", "The crystal has an inversion, which with time reversal keeps every level twofold, so no band's spins are split.", "The remaining notes are on the crystal's structure and ground state.", "The gap of an oxide of Zn, Cd, In or tetravalent Sn in r²SCAN is often half the real one."], "caution": "The crystal's structure or ground state is in some doubt; see the notes after the results.", "structure": {"cell": {"a": 6.5, "b": 5.999, "c": 6.225, "beta": 118.41}, "sites": [["Na", "4e", 0.0907, 0.1625, 0.3782], ["Cd", "4e", 0.3499, 0.6239, 0.6001], ["O", "2a", 0, 0, 0], ["O", "4e", 0.3132, 0.5444, 0.2224]], "relaxed_in": "r²SCAN", "starting_structure": "a calculated one from the Materials Project"}, "values": {"r²SCAN_gap_without_the_coupling_eV": 0.65, "r²SCAN_gap_with_the_coupling_eV": 0.65, "valence_top_at": "Γ", "conduction_bottom_at": "Γ", "valence_spin_splitting_meV": 0, "valence_spin_splitting_coefficient_α_eV_Å": 0, "conduction_spin_splitting_meV": 0, "conduction_spin_splitting_coefficient_α_eV_Å": 0}, "ground_state": {"method": "r²SCAN", "program": "dft", "energy_above_hull_meV_per_atom": 26, "magnetic_order": "none"}, "notes_on_the_results": {"notes": ["Without the coupling, neither edge is a threefold level that lies clear of the other bands, so no split-off energy is given.", "The remaining notes are on the crystal's structure and ground state.", "The crystal lies 26 meV per atom above another structure of this formula, one from our own calculations in space group I4_1md."]}, "run_times": {"this_property": ["r²SCAN+SOC single point with band energies (14 atoms, 72 k-points, with a search for the band edges over many further k-points): 18 s on 16 vCPUs (AMD EPYC)."]}}